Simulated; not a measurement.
{"formula": "Y2MgTe4", "space_group": "Fd-3m", "property": "band gap", "method": {"name": "HSE06, without phonons or spin–orbit coupling, but for the values that name the coupling", "program": "dft", "known_error": "In our tests on 150 semiconductors to which it gave 1 to 4 eV, HSE06 missed the measured gap by 0.3 eV on average, and was up to about 1 eV too narrow in ionic ones."}, "notes": ["The change that spin–orbit coupling makes to the gap is from HSE06 made self-consistent with it.", "In our tests on 16 gaps under 4 eV, HSE06 with the coupling was 0.2 eV narrower than measured on average, and it can be 1 eV narrower in an ionic crystal."], "values": {"band_gap_eV": 1.3, "gap_type": "direct", "valence_top_at": "Γ", "conduction_bottom_at": "Γ", "least_direct_gap_eV": 1.3, "band_gap_with_spin_orbit_eV": 0.99, "least_direct_gap_with_spin_orbit_eV": 0.99}, "structure": {"origin_choice": 2, "cell": {"a": 12.484}, "sites": [["Y", "16c", 0, 0, 0], ["Mg", "8b", 0.375, 0.375, 0.375], ["Te", "32e", 0.246, 0.246, 0.246]], "relaxed_in": "r²SCAN+rVV10", "starting_structure": "a calculated one, made by putting other elements into a structure from the Materials Project or the Crystallography Open Database and relaxing it with the learned potential PET-OMat"}, "ground_state": {"method": "r²SCAN+rVV10", "program": "dft", "energy_above_hull_meV_per_atom": 12, "band_gap_eV": 1.01, "band_gap_with_spin_orbit_eV": 0.73, "magnetic_order": "none"}, "run_times": {"this_property": ["HSE06 single point with band energies (14 atoms, 3×3×3 k-mesh, bands at 1 k-point): 24 s on 16 vCPUs (AMD EPYC).", "HSE06 single point (14 atoms, 2×2×2 k-mesh): 8 s on 16 vCPUs (AMD EPYC).", "HSE06+SOC single point (14 atoms, 2×2×2 k-mesh): 29 s on 16 vCPUs (AMD EPYC).", "Together these used 16 vCPU-minutes."]}}